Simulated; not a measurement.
{"formula": "HoSI", "space_group": "Pmmn", "property": "phonon spectrum", "method": {"name": "harmonic phonons by finite displacements in r²SCAN+rVV10", "program": "Our DFT code for the forces and phonopy 4.13 for the interpolation, with our own scripts for the force constants and sums", "known_error": "In our tests of r²SCAN on insulators without moments, the highest optical frequency at Γ, without any longitudinal shift, was typically 1.3% from the measured one (91 crystals) and the entropy at 298 K 1.2% (62), with nine in ten within about 6 and 4%, but one soft polar mode was 30% too low."}, "notes": ["The force constants are from frozen waves at 9 distinct wavevectors, on a superlattice that is at least 13 Å across.", "The LO–TO splitting is from Born charges and ε∞ found by perturbation theory in our DFT code with r²SCAN.", "The optical frequencies at Γ are without the shift of the longitudinal modes.", "The sums over the modes are given whether or not the crystal survives to each temperature, and leave out anharmonicity and thermal expansion.", "The sums also lack the part of the 4f electrons that are held in the core.", "An instability between the calculated wavevectors could be missed, as could a weak one to a uniform strain.", "The Debye temperature is that of a Debye spectrum with the same mean frequency, and can lie far from the usual one, which rests on the sound waves.", "The dispersion's lines are in the reciprocal axes of the conventional cell, and run from Γ up to the wave that doubles the primitive cell. A point with * is interpolated, which is least sure for the lowest branches, and can make a real mode imaginary. At ζ = 0 the longitudinal modes have their shift for that direction.", "Wavevectors q are in the reciprocal axes of the conventional cell.", "Our tests of these vibrations against measurement had no crystal with a partly filled 4f shell in the core.", "The values leave out spin–orbit coupling.", "The remaining notes are on the crystal's structure and ground state.", "Ho is calculated as trivalent, with its 4f electrons held in the core, so their moment and levels are left out. Its PAW file is pslibrary's, regenerated with an added f projector that was set by agreement with VASP.", "The gap in r²SCAN+rVV10 is usually too narrow, but the 4f levels that are left out, above all Pr's and Tb's, can really lie inside a wide gap, and make the real one narrower still.", "With spin–orbit coupling a gap in r²SCAN+rVV10 is usually too narrow, so it needn't be nearer the real one than the gap without.", "The ground state's values with spin–orbit coupling are our DFT code's without it, plus the changes that VASP finds in r²SCAN, since our DFT code can't add it with our PAW files that hold 4f electrons in the core."], "caution": "The crystal's structure or ground state is in some doubt; see the notes after the results.", "structure": {"origin_choice": 2, "cell": {"a": 4.133, "b": 5.307, "c": 9.135}, "sites": [["Ho", "2a", 0.25, 0.25, 0.1209], ["S", "2b", 0.25, 0.75, 0.0724], ["I", "2b", 0.25, 0.75, 0.6393]], "relaxed_in": "r²SCAN+rVV10", "starting_structure": "a calculated one from the Materials Project"}, "values": {"has_imaginary_modes": false, "highest_frequency_cm-1": 343, "optical_frequencies_at_gamma_cm-1": [39, 46, 58, 69, 87, 97, 105, 139, 160, 200, 218, 236, 247, 250, 318], "highest_longitudinal_frequency_at_gamma_cm-1": 339, "frequencies_at_zone_boundary_cm-1": {"q = (0, 0, 1/2)": [19, 19, 22, 30, 48, 53, 63, 87, 100, 102, 150, 159, 200, 218, 236, 250, 269, 318], "q = (0, 1/2, 1/2)": [24, 24, 47, 47, 53, 53, 101, 101, 125, 125, 155, 155, 220, 220, 223, 223, 340, 340], "q = (1/2, 1/2, 1/2)": [33, 33, 66, 66, 84, 84, 120, 120, 121, 121, 154, 154, 214, 214, 222, 222, 331, 331], "q = (1/2, 1/2, 0)": [34, 34, 65, 65, 84, 84, 119, 119, 121, 121, 156, 156, 214, 214, 222, 222, 331, 331], "q = (0, 1/2, 0)": [35, 35, 47, 47, 47, 47, 101, 101, 125, 125, 155, 155, 220, 220, 223, 223, 340, 340], "q = (1/2, 0, 0)": [36, 36, 56, 56, 71, 71, 93, 93, 120, 120, 137, 137, 218, 218, 248, 248, 287, 287], "q = (1/2, 0, 1/2)": [36, 36, 57, 57, 71, 71, 90, 90, 122, 122, 137, 137, 219, 219, 248, 248, 287, 287]}, "dispersion_cm-1": {"(ζ, 0, 0)": {"ζ = 0": [0, 0, 0, 39, 46, 58, 69, 87, 105, 112, 139, 160, 218, 236, 247, 250, 260, 318], "ζ = 1/8*": [17, 22, 34, 42, 45, 66, 67, 87, 110, 116, 138, 155, 217, 238, 241, 256, 259, 315], "ζ = 1/4*": [31, 34, 42, 54, 58, 69, 80, 85, 118, 124, 137, 141, 216, 229, 244, 256, 269, 308], "ζ = 3/8*": [34, 39, 48, 59, 63, 79, 87, 89, 120, 125, 133, 139, 217, 221, 247, 250, 279, 297], "ζ = 1/2": [36, 36, 56, 56, 71, 71, 93, 93, 120, 120, 137, 137, 218, 218, 248, 248, 287, 287]}, "(0, ζ, 0)": {"ζ = 0": [0, 0, 0, 42, 46, 58, 69, 87, 97, 105, 139, 160, 200, 218, 236, 247, 318, 339], "ζ = 1/8*": [11, 18, 25, 45, 50, 57, 72, 95, 97, 104, 140, 159, 201, 218, 235, 242, 322, 341], "ζ = 1/4*": [24, 31, 32, 42, 54, 57, 91, 99, 103, 111, 143, 157, 205, 219, 232, 232, 331, 343], "ζ = 3/8*": [33, 36, 40, 42, 51, 54, 100, 102, 115, 124, 149, 156, 212, 221, 225, 227, 336, 342], "ζ = 1/2": [35, 35, 47, 47, 47, 47, 101, 101, 125, 125, 155, 155, 220, 220, 223, 223, 340, 340]}, "(0, 0, ζ)": {"ζ = 0": [0, 0, 0, 39, 46, 58, 69, 87, 97, 105, 147, 160, 200, 218, 236, 250, 269, 318], "ζ = 1/8*": [6, 6, 8, 38, 46, 57, 69, 87, 97, 104, 147, 160, 200, 218, 236, 250, 269, 318], "ζ = 1/4*": [12, 12, 15, 35, 47, 56, 66, 87, 98, 104, 148, 160, 200, 218, 236, 250, 269, 318], "ζ = 3/8*": [17, 17, 20, 32, 48, 54, 64, 87, 99, 103, 149, 159, 200, 218, 236, 250, 269, 318], "ζ = 1/2": [19, 19, 22, 30, 48, 53, 63, 87, 100, 102, 150, 159, 200, 218, 236, 250, 269, 318]}}, "density_of_states": {"bin_width_cm-1": 20, "percent_of_modes": [1, 11, 11, 8, 7, 10, 10, 9, 0, 0, 10, 9, 3, 1, 2, 3, 6, 0]}, "mean_frequency_cm-1": 142, "mean_frequency_by_element_cm-1": {"Ho": 107, "S": 243, "I": 77}, "debye_temperature_of_the_mean_frequency_K": 273, "widest_gap_cm-1": 40, "branch_groups": [{"branches": 12, "range_cm-1": [0, 160], "kinetic_energy_percent": {"I": 50, "Ho": 46}}, {"branches": 6, "range_cm-1": [200, 343], "kinetic_energy_percent": {"S": 92}}], "zero_point_energy_meV_per_atom": 26.5, "vibrational_free_energy_meV_per_atom": {"50 K": 25, "100 K": 18, "200 K": -8, "298 K": -46, "600 K": -203, "1000 K": -472}, "vibrational_entropy_J_per_K_mol_atoms": {"50 K": 8.1, "100 K": 17.8, "200 K": 31.8, "298 K": 41.0, "600 K": 58.0, "1000 K": 70.6}, "isochoric_heat_capacity_J_per_K_mol_atoms": {"50 K": 10.7, "100 K": 17.5, "200 K": 22.3, "298 K": 23.7, "600 K": 24.6, "1000 K": 24.8}, "isochoric_specific_heat_at_298_K_J_per_g_K": 0.219, "mean_on_site_force_constant_N_per_m": {"Ho": 139, "S": 120, "I": 57}, "rms_displacement_along_one_axis_at_298_K_Å": {"Ho": 0.105, "S": 0.107, "I": 0.162}, "rms_displacement_along_one_axis_at_0_K_Å": {"Ho": 0.036, "S": 0.051, "I": 0.049}, "rms_displacement_by_axis_at_298_K_Å": {"Ho": {"a": 0.093, "b": 0.086, "c": 0.132}, "S": {"a": 0.101, "b": 0.079, "c": 0.135}, "I": {"a": 0.115, "b": 0.223, "c": 0.126}}}, "ground_state": {"method": "r²SCAN+rVV10", "program": "our DFT code", "energy_above_hull_meV_per_atom": 0, "magnetic_order_without_4f_moments": "none"}, "notes_on_the_results": {"notes": ["The zone's boundary is listed only where a wave doubles the cell. The softest mode there has 74% of its kinetic energy on Ho, 14% on S and 12% on I, and moves the atoms mostly along b.", "The remaining notes are on the crystal's structure and ground state.", "The ground state's band edges weren't searched for again with spin–orbit coupling, so its gap with that may be too wide."]}, "run_times": {"this_property": ["Our DFT code, r²SCAN+rVV10 single point, 7 runs (6 atoms, 128 k-points): 13 to 36 s each on 4 vCPUs (AMD EPYC), summing to 3.1 min.", "Our DFT code, r²SCAN+rVV10 single point, 30 runs: from 14 s (12 atoms, 64 k-points) to 37 s (24 atoms, 32 k-points) on 16 vCPUs (AMD EPYC), summing to 10 min.", "Our DFT code, r²SCAN DFPT permittivity and Born charges with their ground state (6 atoms, 105 k-points, 192-point k-mesh for the field's response in a reduced basis, 576-point k-mesh for the sum of the electric susceptibility): 73 s on 16 vCPUs (AMD EPYC).", "phonopy, phonon spectrum and thermal properties from given force constants (6 atoms): 2 s on 4 vCPUs (Intel Xeon).", "phonopy, phonon density of states from given force constants (6 atoms): 2 s on 4 vCPUs (Intel Xeon).", "phonopy, phonon dispersion from given force constants (6 atoms): 2 s on 4 vCPUs (Intel Xeon).", "Together these used 3.3 vCPU-hours."]}}